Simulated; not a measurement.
{"series": "Selective deposition: each inhibitor on hydroxylated wurtzite ZnO(0001), with 5.6 bridging OH per nm²", "what_changes": "the inhibitor", "about": "These values are gathered from the members' own records, and the series may have further members that aren't given here. A pair of members is compared in the methods that have both. The methods disagree on it if two put it in opposite orders, each by more than any stated margin, and it's otherwise too close to tell if one is within that margin. Signs are counted likewise. A percentage is null where the mean size is within the margin. Agreement between methods doesn't show that they're right.", "quantities": [{"quantity": "the whole molecule's adsorption energy, in eV", "methods_and_checks": ["Plane-wave PAW DFT on slabs in the DFT code. Learned potentials proposed the structures, r²SCAN+rVV10 converged them, and any other method is a single point on those. Energies have no zero-point terms. The fastest of the searched reactions is taken for each member, by transition-state theory at 250 °C and 10 Pa, so its sort can change along the series. No rate can exceed the gas's collisions with a site. A star marks what is bound to the surface, and an amorphous face is one small patch, whose sites may not be typical. A product can fall back until its by-product leaves, or until a further step uses it up, which is assumed to take a second. An H atom that splits off an arriving molecule on a metal is assumed not to return. This method's transition states missed our check against measurements: r²SCAN+rVV10 put 18 of 19, mostly of small molecules on silicon and metals, lower against the gas than experiments do, and was off by 0.38 eV on average (76% of their mean size, or 3.7 decades in a rate at 250 °C), and rev-vdW-DF2 by 0.30 eV (59%). A second check judged r²SCAN+rVV10's mean errors by pass marks that we fixed beforehand. Its measurements are mostly of small molecules, and its desorptions mostly of weakly bound ones, near 200 K. The 55 free-energy barriers to desorption from metals were 22% off, mostly too high, which passes, but is no better than guessing one value for all (rev-vdW-DF2 was 30% off, mostly too low, and misses). Without Au and Ag r²SCAN+rVV10's error is 32%, which would miss. The 31 on bare oxides and graphite were 18% off, which passes (rev-vdW-DF2 was 29% off, and misses). The 20 prefactors of desorption were 1.5 decades off, mostly too high, which only just passes, but is no better than guessing one value for all. The 16 free-energy barriers to a first reaction on metals were 26% off, mostly too low, which misses (rev-vdW-DF2 was 26% off, mostly too low, and misses). The 14 free-energy barriers to a layer's decomposition on metals were 51% off, mostly too high, which misses, and is no better than guessing one value for all (rev-vdW-DF2 was 50% off, and misses). The worst was four times too high, in a perfect layer that left its fragments no free site, and 3 more layers gave no value. The 10 chances that a precursor reacts at a collision were 4.2 decades off, too high in 8, which misses, and is no better than guessing one value for all (rev-vdW-DF2 was 4.0 decades off, too high in 8, and misses). About half of those references are our estimates from the dose that saturates a face, whereas the calculation is for its best site. The 12 chances that H₂ or CH₄ reacts at a collision with a metal were 1.6 decades off, too high in 12, which passes (rev-vdW-DF2 was 1.0 decades off, too high in 10, and passes). The 43 full layers' densities were 27% off, which misses. On metals the outcome was right for 42 of 43 molecules that react on heating, and 18 of 27 that leave whole, which misses. Another 5 of its slowest cases hadn't ended. No rate was checked for a precursor of Mo, Ru or Hf, on a native oxide, or for any precursor on a layer. These are calculated steps on ideal slabs, and no forecast of whether or where a film grows, even where the methods agree. A rule that we built on such steps called 22 of 50 published cases of selective deposition rightly (44%), where always saying “no selectivity” gets 25."], "members": [{"member": "BuSH [butanethiol]", "note": "The face has rearranged under the bound molecule, in that 4 of its Zn–O bonds parted. The binding includes that, and no barrier to it was searched for.", "r²SCAN+rVV10": -0.95, "rev-vdW-DF2": -0.64, "optB88-vdW": -0.86, "HSE06-D3(BJ)": -0.9, "ωB97M-V": -0.86}, {"member": "SiMe₃(NMe₂) [(dimethylamino)trimethylsilane]", "note": "The face has rearranged under the bound molecule, in that 4 of its Zn–O bonds parted. The binding includes that, and no barrier to it was searched for.", "r²SCAN+rVV10": -1.01, "rev-vdW-DF2": -0.62, "optB88-vdW": -0.89, "HSE06-D3(BJ)": -0.93, "ωB97M-V": -0.98}, {"member": "aniline", "note": "The face has rearranged under the bound molecule, in that 4 of its Zn–O bonds parted. The binding includes that, and no barrier to it was searched for.", "r²SCAN+rVV10": -1.69, "rev-vdW-DF2": -1.34, "optB88-vdW": -1.56, "HSE06-D3(BJ)": -1.7, "ωB97M-V": -1.66}], "agreement": {"margin": 0.03, "all methods": {"on_each_member's_sign": {"agree": 3, "disagree": 0}, "on_each_pair's_order": {"agree": 2, "disagree": 0, "too_close_to_tell": 1}}, "rev-vdW-DF2 against r²SCAN+rVV10": {"on_each_member's_sign": {"agree": 3, "disagree": 0}, "on_each_pair's_order": {"agree": 2, "disagree": 0, "too_close_to_tell": 1}, "mean_difference": 0.35, "mean_absolute_difference_as_percent_of_the_mean_size": 28.8, "mean_absolute_difference_in_changes_between_members_as_percent_of_their_mean_size": 10.8}, "optB88-vdW against r²SCAN+rVV10": {"on_each_member's_sign": {"agree": 3, "disagree": 0}, "on_each_pair's_order": {"agree": 2, "disagree": 0, "too_close_to_tell": 1}, "mean_difference": 0.113, "mean_absolute_difference_as_percent_of_the_mean_size": 9.3, "mean_absolute_difference_in_changes_between_members_as_percent_of_their_mean_size": 5.4}, "HSE06-D3(BJ) against r²SCAN+rVV10": {"on_each_member's_sign": {"agree": 3, "disagree": 0}, "on_each_pair's_order": {"agree": 2, "disagree": 0, "too_close_to_tell": 1}, "mean_difference": 0.04, "mean_absolute_difference_as_percent_of_the_mean_size": 3.8, "mean_absolute_difference_in_changes_between_members_as_percent_of_their_mean_size": 12.2}, "ωB97M-V against r²SCAN+rVV10": {"on_each_member's_sign": {"agree": 3, "disagree": 0}, "on_each_pair's_order": {"agree": 3, "disagree": 0}, "mean_difference": 0.05, "mean_absolute_difference_as_percent_of_the_mean_size": 4.1, "mean_absolute_difference_in_changes_between_members_as_percent_of_their_mean_size": 8.1}}}, {"quantity": "the fastest reaction's effective free-energy barrier G at 250 °C and 10 Pa, in eV, such that its rate for a site is (kT/h) exp(−G/kT)", "methods_and_checks": ["Plane-wave PAW DFT on slabs in the DFT code. Learned potentials proposed the structures, r²SCAN+rVV10 converged them, and any other method is a single point on those. Energies have no zero-point terms. The fastest of the searched reactions is taken for each member, by transition-state theory at 250 °C and 10 Pa, so its sort can change along the series. No rate can exceed the gas's collisions with a site. A star marks what is bound to the surface, and an amorphous face is one small patch, whose sites may not be typical. A product can fall back until its by-product leaves, or until a further step uses it up, which is assumed to take a second. An H atom that splits off an arriving molecule on a metal is assumed not to return. This method's transition states missed our check against measurements: r²SCAN+rVV10 put 18 of 19, mostly of small molecules on silicon and metals, lower against the gas than experiments do, and was off by 0.38 eV on average (76% of their mean size, or 3.7 decades in a rate at 250 °C), and rev-vdW-DF2 by 0.30 eV (59%). A second check judged r²SCAN+rVV10's mean errors by pass marks that we fixed beforehand. Its measurements are mostly of small molecules, and its desorptions mostly of weakly bound ones, near 200 K. The 55 free-energy barriers to desorption from metals were 22% off, mostly too high, which passes, but is no better than guessing one value for all (rev-vdW-DF2 was 30% off, mostly too low, and misses). Without Au and Ag r²SCAN+rVV10's error is 32%, which would miss. The 31 on bare oxides and graphite were 18% off, which passes (rev-vdW-DF2 was 29% off, and misses). The 20 prefactors of desorption were 1.5 decades off, mostly too high, which only just passes, but is no better than guessing one value for all. The 16 free-energy barriers to a first reaction on metals were 26% off, mostly too low, which misses (rev-vdW-DF2 was 26% off, mostly too low, and misses). The 14 free-energy barriers to a layer's decomposition on metals were 51% off, mostly too high, which misses, and is no better than guessing one value for all (rev-vdW-DF2 was 50% off, and misses). The worst was four times too high, in a perfect layer that left its fragments no free site, and 3 more layers gave no value. The 10 chances that a precursor reacts at a collision were 4.2 decades off, too high in 8, which misses, and is no better than guessing one value for all (rev-vdW-DF2 was 4.0 decades off, too high in 8, and misses). About half of those references are our estimates from the dose that saturates a face, whereas the calculation is for its best site. The 12 chances that H₂ or CH₄ reacts at a collision with a metal were 1.6 decades off, too high in 12, which passes (rev-vdW-DF2 was 1.0 decades off, too high in 10, and passes). The 43 full layers' densities were 27% off, which misses. On metals the outcome was right for 42 of 43 molecules that react on heating, and 18 of 27 that leave whole, which misses. Another 5 of its slowest cases hadn't ended. No rate was checked for a precursor of Mo, Ru or Hf, on a native oxide, or for any precursor on a layer. These are calculated steps on ideal slabs, and no forecast of whether or where a film grows, even where the methods agree. A rule that we built on such steps called 22 of 50 published cases of selective deposition rightly (44%), where always saying “no selectivity” gets 25."], "members": [{"member": "BuSH [butanethiol]", "note": "OH* + BuSH → SBu* + H₂O. A path with no barrier was found. In r²SCAN+rVV10 that rate is 10^4.4 s⁻¹. The face has rearranged under the bound molecule, in that 4 of its Zn–O bonds parted. The binding includes that, and no barrier to it was searched for.", "r²SCAN+rVV10": 0.9, "rev-vdW-DF2": 0.9, "optB88-vdW": 0.9, "HSE06-D3(BJ)": 0.9, "ωB97M-V": 0.9}, {"member": "SiMe₃(NMe₂) [(dimethylamino)trimethylsilane]", "note": "SiMe₃(NMe₂) → SiMe₃* + NMe₂*. Its top has no imaginary vibration among the atoms that were moved, so it's very flat, or needs more of the face to move. Its top is that of an earlier step, on the one way that DFT traced back from its path's start, and another way might be lower. In r²SCAN+rVV10 that rate is 10^-0.9 s⁻¹. The face has rearranged under the bound molecule, in that 4 of its Zn–O bonds parted. The binding includes that, and no barrier to it was searched for.", "r²SCAN+rVV10": 1.45, "rev-vdW-DF2": 1.68, "optB88-vdW": 1.44, "HSE06-D3(BJ)": 1.45}, {"member": "aniline", "note": "OH* + aniline → NHPh* + H₂O. The path rises to its products with no saddle. In r²SCAN+rVV10 that rate is 10^4.1 s⁻¹. The face has rearranged under the bound molecule, in that 4 of its Zn–O bonds parted. The binding includes that, and no barrier to it was searched for.", "r²SCAN+rVV10": 0.93, "rev-vdW-DF2": 1.0, "optB88-vdW": 0.93, "HSE06-D3(BJ)": 0.9, "ωB97M-V": 0.93}], "agreement": {"margin": 0.05, "all methods": {"on_each_member's_sign": {"agree": 3, "disagree": 0}, "on_each_pair's_order": {"agree": 2, "disagree": 0, "too_close_to_tell": 1}}, "rev-vdW-DF2 against r²SCAN+rVV10": {"on_each_member's_sign": {"agree": 3, "disagree": 0}, "on_each_pair's_order": {"agree": 2, "disagree": 0, "too_close_to_tell": 1}, "mean_difference": 0.1, "mean_absolute_difference_as_percent_of_the_mean_size": 9.1, "mean_absolute_difference_in_changes_between_members_as_percent_of_their_mean_size": 41.8}, "optB88-vdW against r²SCAN+rVV10": {"on_each_member's_sign": {"agree": 3, "disagree": 0}, "on_each_pair's_order": {"agree": 2, "disagree": 0, "too_close_to_tell": 1}, "mean_difference": -0.00333, "mean_absolute_difference_as_percent_of_the_mean_size": 0.3, "mean_absolute_difference_in_changes_between_members_as_percent_of_their_mean_size": 1.8}, "HSE06-D3(BJ) against r²SCAN+rVV10": {"on_each_member's_sign": {"agree": 3, "disagree": 0}, "on_each_pair's_order": {"agree": 2, "disagree": 0, "too_close_to_tell": 1}, "mean_difference": -0.01, "mean_absolute_difference_as_percent_of_the_mean_size": 0.9, "mean_absolute_difference_in_changes_between_members_as_percent_of_their_mean_size": 5.5}, "ωB97M-V against r²SCAN+rVV10": {"on_each_member's_sign": {"agree": 2, "disagree": 0}, "on_each_pair's_order": {"agree": 0, "disagree": 0, "too_close_to_tell": 1}, "mean_difference": 0.0, "mean_absolute_difference_as_percent_of_the_mean_size": 0.0, "mean_absolute_difference_in_changes_between_members_as_percent_of_their_mean_size": null}}}]}